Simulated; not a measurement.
{"formula": "AgIn12Bi3", "space_group": "P4/mmm", "property": "relaxed structure and formation energy", "method": {"name": "r²SCAN", "program": "dft", "known_error": "On layered and molecular crystals in our tests, it missed measured formation enthalpies by 0.09 eV per atom on average, and without dispersion forces made volumes 4% too large. Its competing phases and elements may have used any of our builds. Put on one zero, their energies agreed within 0.13 meV per atom in nine of ten, but about one magnetic run in fifty ended in another state."}, "notes": ["The hull is built from a list of measured and predicted phases of these elements, in the same method. Most of those were relaxed by a learned potential and then loosely by DFT, which in a few left the potential's cell as it was.", "In our tests the cohesive energies of 22 transition metals missed by 0.4 eV per atom on average, and a compound carries its elements' errors in proportion.", "Without spin–orbit coupling, which lowers free atoms of Tl, Pb, Bi and Po, the cohesive energy is too high.", "The states at the Fermi level are averaged over about 0.1 eV.", "A label such as In1 counts that element's sites, in the structure's order.", "The formation energy is relative to fcc Ag, tetragonal In and rhombohedral Bi.", "Our list of phases has no other structure of this formula, so none was compared."], "caution": "Some of these results are doubtful; see the notes after them.", "structure": {"cell": {"a": 4.434, "c": 22.213}, "sites": [["Ag", "1a", 0, 0, 0], ["In", "1c", 0.5, 0.5, 0], ["In", "1d", 0.5, 0.5, 0.5], ["In", "2h", 0.5, 0.5, 0.2158], ["In", "4i", 0, 0.5, 0.1047], ["In", "4i", 0, 0.5, 0.3713], ["Bi", "1b", 0, 0, 0.5], ["Bi", "2g", 0, 0, 0.2608]], "relaxed_in": "r²SCAN", "before_relaxation": {"source": "a calculated one from the Alexandria database", "space_group": "P4/mmm", "cell": {"a": 4.563, "c": 21.344}, "sites": [["Ag", "1a", 0, 0, 0], ["In", "1c", 0.5, 0.5, 0], ["In", "1d", 0.5, 0.5, 0.5], ["In", "2h", 0.5, 0.5, 0.2367], ["In", "4i", 0, 0.5, 0.1113], ["In", "4i", 0, 0.5, 0.3707], ["Bi", "1b", 0, 0, 0.5], ["Bi", "2g", 0, 0, 0.2444]]}}, "values": {"formation_energy_eV_per_atom": 0.037, "energy_above_hull_meV_per_atom": 91, "cohesive_energy_eV_per_atom": 2.37, "band_gap_eV": 0.0, "states_at_fermi_level_per_eV_per_atom": 0.42, "unenhanced_sommerfeld_coefficient_mJ_per_K2_per_mol_of_atoms": 0.98, "density_g_per_cm3": 8.03, "volume_Å3_per_atom": 27.3, "magnetic_order": "none", "formation_energy_with_spin_orbit_eV_per_atom": 0.036, "band_gap_with_spin_orbit_eV": 0.0, "states_at_fermi_level_with_spin_orbit_per_eV_per_atom": 0.43, "dimensions_of_bonding": 2, "is_polar": false, "nearest_neighbours_Å": {"Ag–In": 3.14, "In–Bi": 3.14, "In–In": 3.14}, "neighbours": {"Ag": "12 In (4 at 3.14 and 8 at 3.21 Å) [cuboctahedron]", "In1": "4 Ag at 3.14 Å and 8 In at 3.21 Å [cuboctahedron]", "In2": "4 Bi at 3.14 Å and 8 In at 3.62 Å [distorted cuboctahedron]", "In3": "4 Bi at 3.29 Å and 4 In at 3.32 Å", "In4": "8 In (4 at 3.14, 2 at 3.21 and 2 at 3.32 Å) and 2 Ag at 3.21 Å", "In5": "6 In (4 at 3.14 and 2 at 3.62 Å) and 4 Bi (2 at 3.31 and 2 at 3.62 Å)", "Bi1": "12 In (4 at 3.14 and 8 at 3.62 Å) [distorted cuboctahedron]", "Bi2": "8 In (4 at 3.29 and 4 at 3.31 Å)"}, "lowest_mixture_of_other_formulas": [{"formula": "In", "space_group": "Cmce", "share_of_atoms": 0.438, "formation_energy_eV_per_atom": -0.019, "lies_below_the_elements_reference": true, "structure_is_by_analogy": true}, {"formula": "InBi", "space_group": "F-43m", "share_of_atoms": 0.375, "formation_energy_eV_per_atom": -0.087, "structure_is_from": "the Materials Project"}, {"formula": "AgIn2", "space_group": "Fm-3m", "share_of_atoms": 0.188, "formation_energy_eV_per_atom": -0.066, "structure_is_by_analogy": true}], "energy_above_that_mixture_meV_per_atom": 91}, "notes_on_the_results": {"notes": ["DFT reaches this structure both by itself and after a learned potential has taken the relaxation's first steps. No distortion of lower symmetry was looked for, except any that an order of spins or orbitals brings, so the crystal may be unstable against one.", "The values with spin–orbit coupling rest on a further run, with no atom moved. All the others leave it out. The coupling's change in the states at the Fermi level is only rough, above all near a band's edge, since its tetrahedra aren't corrected for the bands' curvature.", "The crystal's relaxation moved far from the starting structure.", "The strongest bonds, judged by their lengths, form layers, and the shortest contact between those is In–In at 3.62 Å.", "The InBi in the mixture lies 63 meV per atom below a measured form, which is in space group P4/nmm (COD 9008957).", "The AgIn₂ in the mixture lies 19 meV per atom below a measured form, which is in space group I4/mcm (COD 1509415).", "No lower state came from starting with parallel or opposed spins."]}, "run_times": {"relaxation_and_ground_state": ["The learned potential PET-MAD, first guess at the structure, which DFT may not use (16 atoms): 10 s on 4 vCPUs (AMD EPYC).", "r²SCAN single point, 9 runs (16 atoms): from 14 s (72 k-points, light settings) to 32 s (72 k-points, spin-polarised, light settings) on 4 vCPUs (Intel Xeon), summing to 3.4 min.", "r²SCAN single point, 5 runs (32 atoms, spin-polarised, light settings): from 16 s (49 k-points) to 77 s (50 k-points) on 16 vCPUs (Intel Xeon), summing to 2.8 min.", "r²SCAN relaxation, 4 runs (16 atoms): from 5 s (98 k-points, 2 steps) to 33 s (256 k-points, 4 steps) on 16 vCPUs, summing to 89 s.", "r²SCAN relaxation, 2 runs (16 atoms, 36 k-points): 27 s (3 steps) and 40 s (8 steps) on 4 vCPUs (Intel Xeon).", "r²SCAN single point with band energies (16 atoms, 98 k-points, bands at 75 k-points): 15 s on 16 vCPUs (Intel Xeon).", "r²SCAN single point with density of states (16 atoms, 50 k-points, 400-point k-mesh for the density of states): 13 s on 16 vCPUs (Intel Xeon).", "r²SCAN+SOC single point with density of states (16 atoms, 50 k-points, 400-point k-mesh for the density of states): 81 s on 16 vCPUs (Intel Xeon).", "Together these used 1.9 vCPU-hours."]}}